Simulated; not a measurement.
{"formula": "Ti2Zn3In3", "space_group": "Pmmm", "property": "electric field gradients and quadrupole couplings", "method": {"name": "r²SCAN", "program": "dft", "known_error": "In our tests on 74 crystals, 83 quadrupole couplings of various elements lay typically 10% from the measured ones, and within 25% four times in five, though small ones can be far off."}, "notes": ["The gradients are for atoms at rest. Vzz is the tensor's principal value of largest size. A coupling is the size of eQVzz/h, for the isotope's tabulated quadrupole moment Q (Stone, IAEA, INDC(NDS)-0833, 2021). A site's number counts its element's sites in the structure's order.", "Spin–orbit coupling is left out, which can move the gradients at and beside In. In our tests it moved some heavy elements' by next to nothing, and Bi's in Bi₂Se₃ by over half."], "caution": "Some of these results are doubtful; see the notes after them.", "structure": {"cell": {"a": 4.144, "b": 4.147, "c": 8.158}, "sites": [["Ti", "2q", 0, 0, 0.2451], ["Zn", "1e", 0, 0.5, 0], ["Zn", "2t", 0.5, 0.5, 0.2368], ["In", "1b", 0.5, 0, 0], ["In", "1d", 0.5, 0, 0.5], ["In", "1g", 0, 0.5, 0.5]], "relaxed_in": "r²SCAN", "starting_structure": "a guess, made by putting other elements into a known structure and scaling its cell"}, "values": {"sites": {"Ti": {"Vzz_1e21_V_per_m2": -0.19, "asymmetry": 0.76, "isotope": "49Ti", "quadrupole_coupling_size_MHz": 1.11, "highest_NQR_line_MHz": 0.224}, "Zn1": {"Vzz_1e21_V_per_m2": 4.34, "asymmetry": 0.38, "isotope": "67Zn", "quadrupole_coupling_size_MHz": 12.8, "highest_NQR_line_MHz": 3.74}, "Zn2": {"Vzz_1e21_V_per_m2": 4.58, "asymmetry": 0.09, "isotope": "67Zn", "quadrupole_coupling_size_MHz": 13.5, "highest_NQR_line_MHz": 4.05}, "In1": {"Vzz_1e21_V_per_m2": 12.6, "asymmetry": 0.1, "Vzz_axis": "along b", "isotope": "115In", "quadrupole_coupling_size_MHz": 236, "highest_NQR_line_MHz": 39.3}, "In2": {"Vzz_1e21_V_per_m2": 12.7, "asymmetry": 0.08, "Vzz_axis": "along b", "isotope": "115In", "quadrupole_coupling_size_MHz": 236, "highest_NQR_line_MHz": 39.4}, "In3": {"Vzz_1e21_V_per_m2": 13.1, "asymmetry": 0.03, "Vzz_axis": "along a", "isotope": "115In", "quadrupole_coupling_size_MHz": 244, "highest_NQR_line_MHz": 40.6}}}, "ground_state": {"method": "r²SCAN", "program": "dft", "energy_above_hull_meV_per_atom": 25, "magnetic_order": "none"}, "notes_on_the_results": {"notes": ["By Löwdin's projections, In1's p orbital along the axis of Vzz holds 0.98 electrons, and the two across it 1.05 each on average; In2's p orbital along the axis of Vzz holds 0.75 electrons, and the two across it 0.92 each on average; In3's p orbital along the axis of Vzz holds 0.75 electrons, and the two across it 0.95 each on average. These counts move charge from anions to cations, so they compare only between sites with like neighbours, and to about 0.03 electron. In our tests an imbalance of under 0.2 electron followed the gradient poorly.", "At Ti, Zn1 and Zn2, a coarser mesh of k-points may change the gradient by up to a quarter, or by 0.04 × 10²¹ V/m² where it is small."]}, "run_times": {"this_property": ["r²SCAN single point with electric field gradients, 2 runs (8 atoms): 15 s (1,280 k-points) and 29 s (2,744 k-points) on 16 vCPUs (AMD EPYC).", "r²SCAN single point (8 atoms, 600 k-points): 30 s on 4 vCPUs (AMD EPYC).", "Together these used 14 vCPU-minutes."]}}